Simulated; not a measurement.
{"formula": "W3Al2GeSi3", "space_group": "C2", "property": "plasma frequency and Fermi velocity", "method": {"name": "r²SCAN", "program": "The DFT code and BoltzTraP2 26.3.1", "known_error": "In our tests on 28 metals, its plasma frequencies missed the measured ones by 13% in the median and were mostly too high, most of all in the magnets Fe and FeSn, at 1.7 and 2.6 times the measured."}, "notes": ["BoltzTraP2 interpolated the bands from 438 irreducible k-points. The sums over the Fermi surface are at 300 K, without spin–orbit coupling. The plasma frequency is Drude's, unscreened. All electrons are taken to have one mean free path λ, which isn't calculated. Correlations that make electrons heavier are left out."], "structure": {"cell": {"a": 4.72, "b": 8.193, "c": 6.591, "beta": 90.09}, "sites": [["W", "2a", 0, 0, 0], ["W", "4c", 0.2479, 0.2476, 0.673], ["Al", "4c", 0.2424, 0.4161, 0.3361], ["Ge", "2a", 0, 0.6596, 0], ["Si", "2a", 0, 0.3412, 0], ["Si", "4c", 0.2517, 0.0802, 0.3379]], "relaxed_in": "r²SCAN", "starting_structure": "a calculated one, made by putting other elements into a structure from the Materials Project or the Crystallography Open Database and relaxing it with the learned potential PET-OMat"}, "values": {"plasma_frequency_eV": 2.83, "rms_fermi_velocity_1e5_m_per_s": 3.27, "resistivity_times_mean_free_path_1e-16_ohm_m2": 22.9, "lowest_plasma_frequency_eV": 2.3, "highest_plasma_frequency_eV": 3.65, "resistivity_times_mean_free_path_along_best_axis_1e-16_ohm_m2": 15.9, "resistivity_times_mean_free_path_along_worst_axis_1e-16_ohm_m2": 31.3}, "ground_state": {"method": "r²SCAN", "program": "dft", "energy_above_hull_meV_per_atom": 34, "magnetic_order": "none"}, "notes_on_the_results": {"notes": ["The plasma frequency is 3.65 eV along c, 2.34 along a and 2.30 along b, with a root mean square of 2.83. On their own k-mesh, these sums have 0.41 states per eV and atom at the Fermi level.", "The resistivity times λ is 15.9 × 10⁻¹⁶ Ω m² along c, 27.9 along a and 31.3 along b, with a harmonic mean of 22.9."]}, "run_times": {"this_property": ["r²SCAN single point with band energies, 2 runs (9 atoms, 360 k-points): 15 s (bands at 438 k-points) and 16 s (bands at 171 k-points) on 16 vCPUs (AMD EPYC).", "r²SCAN single point with band energies (9 atoms, 360 k-points, bands at 320 k-points): 38 s on 4 vCPUs (Intel Xeon 6975P-C).", "BoltzTraP2, band interpolation and Boltzmann transport, 2 runs (9 atoms, 3 bands): 3 s (171 irreducible k-points) and 3 s (438 irreducible k-points) on 4 vCPUs (AMD EPYC).", "Together these used 11 vCPU-minutes."]}}